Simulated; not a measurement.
{"material": "amorphous SiO₂/largely crystalline HfO₂ with an oxide layer of 75% V and 25% Sc", "family": "dipole layers between amorphous silica and largely crystalline hafnia", "design": {"dopant": "V", "codopant": "Sc", "share": 25}, "added_cations_1e14_per_cm2": {"Sc": 1.81, "V": 5.44}, "method": "Learned potentials made this structure. NEP89 quenched the two films, and PET-MAD relaxed them, and then, with every mass set to 25 u, melted the middle of the stack at 5000 K, held it at 3200 K for 4.5 ps, cooled it to 1400 K in 9 ps and then to 100 K, and relaxed it. r²SCAN at 500 eV (PAW, Γ point, dipole correction) then relaxed it for up to 12 steps, towards 0.12 eV/Å. Atoms tagged 0 stayed where the potentials put them, and those tagged 2 moved as one body. The undoped stacks' and crystalline oxides' values were calculated beforehand in the DFT code, with the same PAW files. A threshold shift is the vacuum step of a blank, which is the same stack with a layer of HfO₂, less this stack's.", "check_against_measurements": "This method missed its check: for six elements, differences between mean shifts were 0.32 V off, where 0.25 was allowed and predicting no change gives 0.44. That supports a large change's direction, and not its size. The other quantities are unchecked. Measured with Sc alone, in other stacks: −0.05 V for a whole film of its oxide, with fixed charge taken out (Adachi et al., ECS Transactions 11(4), 157, 2007). No measured shift was compared for V.", "limits": "There is no silicon channel, gate metal or fixed charge, and the layer was put at the interface by hand. The potentials have no explicit long-range electrostatics. PET-MAD's energies favour large dipoles more than r²SCAN's do, so it probably exaggerates differences between layers. The slab's free faces can set its gap. The melt's height is fixed by an assumed volume for each oxide, which the added thickness mostly repeats.", "note": "This is one small glass. Its step scatters from glass to glass by 0.6 to 1.2 V, depending on the layer, so only the mean of many is a prediction. A state's shares are as the DFT code divides it among the atoms, and another division would give other shares.", "zero_of_the_shifts": "The blank only adds HfO₂ to HfO₂, which should shift nothing, yet its vacuum step lies 0.26 ± 0.05 V from that of the stack with no layer, for an unknown cause. So the zero of these shifts is unsure by about that much, and those from the blank were mostly more negative than the measured ones. This layer's mean shift is negative from the blank and positive from the stack with no layer, so the calculation doesn't show which way it moves a threshold.", "threshold_shift_of_all_cells_V": {"mean": -0.127, "standard_error": 0.072, "cells": 121, "mean_from_the_stack_with_no_layer": 0.141}, "r2SCAN": {"vacuum_step_hafnia_less_silica_eV": -0.699, "slab_gap_eV": 1.655, "highest_filled_state_shares": {"Si": 0.0, "O": 0.95, "Hf": 0.05, "V": 0.0, "Sc": 0.0}, "lowest_empty_state_shares": {"Si": 0.01, "O": 0.28, "Hf": 0.0, "V": 0.7, "Sc": 0.0}, "threshold_shift_V": -0.542, "largest_force_left_eV_per_angstrom": 0.085, "dopants": {"Sc": {"effective_coordination_number": 5.25, "oxygen_bond_angstrom": 2.096, "share_of_its_oxygens_on_Si": 0.17, "share_of_its_oxygens_on_Hf": 0.58}, "V": {"effective_coordination_number": 3.67, "oxygen_bond_angstrom": 1.697, "share_of_its_oxygens_on_Si": 0.32, "share_of_its_oxygens_on_Hf": 0.36}}, "Si_O_Si_bridges": 43, "oxygens_on_one_Si": 10, "O_O_bonds": 0}, "structure_from_the_learned_potentials": {"cell_angstrom": [10.5, 10.5, 30.0], "elements": "Si Si O O O O Si Si O Si Si Si O O Si O O O O O Si Si Si O Si Si O O Si Si O Si O O O O O Si Si O O O O O O O O O O O Si O Si O O O Si O O O Si O O O O O O O O Si Si O O O O O Hf Hf Hf O O O Hf O O O O O Hf O Hf O Hf O O O O Hf O O Hf O Hf Hf Hf O O Hf Hf O Hf O O O O O Hf O O O O O Hf Hf Hf O Hf O Hf O O O O O O Hf O O O O O Hf O Hf O V V Sc O O O V O V O O O O O O O V O O O O Sc O V O", "tags": "11101110100010000010101010011111000100001110011001001010010111100110010111211111121212222121212112221222111211222212111221212112221111222222112111111111111111111111111111", "positions_angstrom": [[0.169, 3.454, 14.331], [8.224, 0.956, 9.392], [2.084, 5.781, 9.806], [2.651, 1.291, 7.398], [9.285, 3.418, 15.105], [5.755, 9.15, 12.046], [4.215, 9.24, 12.432], [8.625, 1.405, 6.288], [3.458, 5.731, 13.573], [2.862, 2.906, 7.328], [1.826, 6.92, 8.681], [10.411, 3.842, 6.239], [1.587, 7.13, 14.772], [6.499, 3.457, 7.562], [7.624, 4.631, 7.606], [4.256, 3.054, 6.407], [7.015, 5.874, 6.782], [8.949, 10.359, 5.866], [3.744, 8.375, 13.706], [7.37, 8.236, 5.74], [0.127, 0.269, 11.255], [3.783, 0.12, 7.435], [2.8, 4.368, 10.155], [3.461, 9.398, 6.404], [7.038, 8.16, 11.929], [7.291, 8.768, 8.946], [8.755, 1.414, 7.932], [6.431, 6.674, 12.219], [0.314, 3.301, 11.466], [8.254, 3.901, 10.348], [10.466, 1.787, 11.791], [3.204, 7.063, 14.466], [2.096, 7.242, 5.535], [6.136, 8.044, 8.056], [7.091, 1.838, 5.802], [1.298, 4.346, 15.121], [9.135, 4.276, 7.151], [0.604, 6.722, 6.022], [6.324, 7.329, 6.593], [3.176, 3.6, 8.787], [9.898, 5.702, 16.423], [0.764, 1.94, 14.347], [7.757, 2.347, 10.143], [7.843, 4.937, 9.17], [9.776, 2.42, 5.657], [7.53, 8.092, 10.383], [1.552, 8.369, 9.331], [1.421, 3.504, 6.822], [3.222, 7.095, 7.858], [9.875, 3.913, 10.322], [3.409, 7.758, 6.38], [8.639, 8.682, 7.987], [6.992, 5.324, 12.883], [4.869, 7.239, 5.871], [3.282, 8.861, 11.199], [10.0, 7.893, 5.757], [8.78, 8.806, 6.339], [1.541, 0.185, 10.415], [7.026, 10.352, 9.194], [7.825, 4.457, 11.811], [4.174, 4.472, 12.863], [7.743, 5.751, 14.274], [1.826, 3.399, 10.978], [5.224, 0.85, 7.211], [3.758, 9.966, 8.896], [0.102, 4.096, 12.862], [4.015, 4.56, 11.243], [0.204, 5.249, 5.402], [0.657, 6.54, 7.64], [2.542, 9.516, 9.921], [5.748, 2.313, 6.69], [9.378, 0.153, 10.206], [0.844, 5.94, 20.935], [7.355, 2.437, 16.902], [7.821, 2.477, 24.593], [0.775, 0.606, 19.05], [7.287, 2.434, 19.27], [4.712, 4.215, 20.416], [9.88, 7.715, 20.431], [6.016, 0.792, 19.035], [5.675, 1.342, 14.823], [2.571, 5.981, 24.586], [7.392, 9.575, 19.18], [10.262, 2.479, 24.536], [3.291, 4.175, 18.923], [7.823, 5.975, 24.588], [2.564, 9.48, 24.59], [10.216, 7.732, 22.579], [8.967, 7.728, 24.165], [1.958, 5.916, 17.191], [6.38, 9.476, 23.065], [0.852, 2.453, 20.895], [8.968, 0.726, 24.168], [8.844, 5.902, 20.54], [7.494, 4.223, 22.776], [3.59, 6.048, 20.602], [1.482, 2.104, 17.081], [3.714, 0.728, 24.166], [4.967, 0.726, 22.581], [7.496, 0.724, 22.78], [9.907, 0.742, 20.48], [4.967, 7.726, 22.579], [3.715, 7.729, 24.163], [3.717, 4.228, 24.167], [8.413, 4.236, 16.675], [6.126, 9.396, 20.841], [8.692, 4.058, 18.608], [1.131, 5.981, 23.06], [4.761, 7.729, 20.443], [8.416, 7.812, 18.936], [6.381, 5.975, 23.064], [7.495, 7.728, 22.778], [4.967, 4.227, 22.582], [10.218, 0.728, 22.58], [0.524, 10.224, 15.869], [10.264, 5.98, 24.533], [2.057, 5.875, 19.264], [0.839, 9.468, 20.978], [3.568, 2.468, 20.689], [2.245, 7.732, 22.771], [2.246, 0.731, 22.774], [0.881, 7.742, 19.058], [6.38, 2.474, 23.066], [2.082, 2.444, 19.207], [1.128, 9.481, 23.06], [6.076, 2.478, 20.947], [4.637, 0.732, 20.46], [10.259, 9.481, 24.535], [1.131, 2.48, 23.062], [2.57, 2.48, 24.591], [3.55, 9.39, 20.699], [7.073, 10.177, 16.93], [8.529, 0.757, 18.932], [0.819, 4.209, 19.008], [5.006, 9.476, 24.533], [8.968, 4.225, 24.163], [5.012, 2.476, 24.539], [5.013, 5.98, 24.539], [7.816, 9.477, 24.598], [2.246, 4.23, 22.776], [6.111, 6.124, 20.84], [9.96, 4.209, 20.46], [10.217, 4.226, 22.577], [2.021, 9.504, 19.356], [3.384, 7.771, 18.604], [7.151, 0.949, 15.922], [7.606, 7.046, 15.563], [9.464, 9.495, 14.126], [5.722, 4.411, 13.295], [5.874, 7.882, 18.6], [8.364, 0.614, 14.838], [1.391, 1.112, 15.75], [4.011, 0.345, 12.79], [4.151, 1.46, 14.09], [0.083, 9.819, 12.538], [3.228, 0.682, 18.941], [8.117, 8.587, 13.013], [8.818, 9.502, 20.705], [8.779, 2.534, 20.69], [6.159, 4.199, 19.021], [4.288, 9.5, 16.854], [4.577, 8.007, 17.226], [3.119, 0.84, 15.265], [8.914, 8.076, 15.569], [7.347, 5.914, 16.959], [3.642, 3.029, 13.501], [7.35, 6.027, 19.177], [3.944, 6.96, 15.919], [0.981, 5.859, 15.899], [6.246, 7.928, 15.678]]}, "structure_after_r2SCAN": {"cell_angstrom": [10.5, 10.5, 30.0], "elements": "Si Si O O O O Si Si O Si Si Si O O Si O O O O O Si Si Si O Si Si O O Si Si O Si O O O O O Si Si O O O O O O O O O O O Si O Si O O O Si O O O Si O O O O O O O O Si Si O O O O O Hf Hf Hf O O O Hf O O O O O Hf O Hf O Hf O O O O Hf O O Hf O Hf Hf Hf O O Hf Hf O Hf O O O O O Hf O O O O O Hf Hf Hf O Hf O Hf O O O O O O Hf O O O O O Hf O Hf O V V Sc O O O V O V O O O O O O O V O O O O Sc O V O", "tags": "11101110100010000010101010011111000100001110011001001010010111100110010111211111121212222121212112221222111211222212111221212112221111222222112111111111111111111111111111", "positions_angstrom": [[0.16, 3.39, 14.313], [8.24, 0.938, 9.387], [2.088, 5.79, 9.805], [2.651, 1.291, 7.398], [9.312, 3.278, 15.137], [5.788, 9.1, 12.088], [4.224, 9.176, 12.385], [8.625, 1.405, 6.288], [3.452, 5.68, 13.463], [2.862, 2.906, 7.328], [1.826, 6.92, 8.681], [10.411, 3.842, 6.239], [1.553, 7.078, 14.613], [6.499, 3.457, 7.562], [7.624, 4.631, 7.606], [4.256, 3.054, 6.407], [7.015, 5.874, 6.782], [8.949, 10.359, 5.866], [3.713, 8.328, 13.645], [7.37, 8.236, 5.74], [0.161, 0.263, 11.215], [3.783, 0.12, 7.435], [2.82, 4.387, 10.144], [3.461, 9.398, 6.404], [7.075, 8.114, 11.932], [7.291, 8.768, 8.946], [8.755, 1.414, 7.932], [6.501, 6.618, 12.214], [0.327, 3.308, 11.451], [8.283, 3.877, 10.315], [10.499, 1.784, 11.723], [3.181, 6.997, 14.366], [2.096, 7.242, 5.535], [6.136, 8.044, 8.056], [7.091, 1.838, 5.802], [1.275, 4.322, 15.081], [9.135, 4.276, 7.151], [0.604, 6.722, 6.022], [6.324, 7.329, 6.593], [3.176, 3.6, 8.787], [9.772, 5.673, 16.233], [0.812, 1.892, 14.237], [7.775, 2.329, 10.124], [7.843, 4.937, 9.17], [9.776, 2.42, 5.657], [7.526, 8.081, 10.372], [1.539, 8.373, 9.311], [1.421, 3.504, 6.822], [3.222, 7.095, 7.858], [9.903, 3.904, 10.28], [3.409, 7.758, 6.38], [8.639, 8.682, 7.987], [7.038, 5.253, 12.857], [4.869, 7.239, 5.871], [3.335, 8.773, 11.124], [10.0, 7.893, 5.757], [8.78, 8.806, 6.339], [1.585, 0.178, 10.398], [7.026, 10.352, 9.194], [7.848, 4.384, 11.781], [4.215, 4.446, 12.771], [7.83, 5.578, 14.247], [1.852, 3.465, 11.022], [5.224, 0.85, 7.211], [3.758, 9.966, 8.896], [0.044, 4.062, 12.854], [4.096, 4.565, 11.153], [0.204, 5.249, 5.402], [0.657, 6.54, 7.64], [2.556, 9.491, 9.906], [5.748, 2.313, 6.69], [9.404, 0.136, 10.176], [0.453, 5.956, 20.768], [7.164, 2.434, 16.682], [7.428, 2.496, 24.423], [0.437, 0.651, 18.878], [6.949, 2.466, 19.07], [4.382, 4.243, 20.244], [9.521, 7.737, 20.258], [5.695, 0.811, 18.842], [5.757, 1.29, 14.511], [2.178, 6.0, 24.416], [7.077, 9.609, 19.018], [9.87, 2.499, 24.366], [2.956, 4.201, 18.781], [7.43, 5.994, 24.418], [2.171, 9.5, 24.42], [9.823, 7.751, 22.409], [8.574, 7.748, 23.995], [1.8, 5.99, 17.07], [5.987, 9.496, 22.895], [0.48, 2.481, 20.73], [8.575, 0.745, 23.998], [8.471, 5.922, 20.359], [7.101, 4.242, 22.606], [3.214, 6.087, 20.446], [1.366, 2.097, 16.931], [3.322, 0.747, 23.996], [4.574, 0.746, 22.411], [7.103, 0.743, 22.609], [9.559, 0.778, 20.309], [4.574, 7.745, 22.409], [3.322, 7.749, 23.992], [3.324, 4.248, 23.997], [8.215, 4.277, 16.448], [5.758, 9.415, 20.656], [8.36, 4.11, 18.405], [0.738, 6.001, 22.889], [4.403, 7.747, 20.321], [8.092, 7.847, 18.758], [5.988, 5.995, 22.894], [7.102, 7.747, 22.607], [4.574, 4.246, 22.412], [9.825, 0.747, 22.41], [0.655, 10.141, 15.748], [9.87, 6.0, 24.363], [1.691, 5.878, 19.134], [0.457, 9.497, 20.797], [3.221, 2.478, 20.528], [1.852, 7.751, 22.601], [1.853, 0.75, 22.604], [0.545, 7.749, 18.898], [5.987, 2.493, 22.896], [1.759, 2.461, 19.076], [0.735, 9.5, 22.89], [5.717, 2.502, 20.749], [4.305, 0.742, 20.276], [9.866, 9.5, 24.365], [0.738, 2.499, 22.892], [2.176, 2.5, 24.421], [3.18, 9.407, 20.549], [6.882, 10.152, 16.747], [8.208, 0.786, 18.755], [0.48, 4.222, 18.831], [4.612, 9.496, 24.363], [8.575, 4.244, 23.993], [4.618, 2.496, 24.369], [4.62, 6.0, 24.369], [7.423, 9.496, 24.428], [1.852, 4.249, 22.606], [5.737, 6.122, 20.667], [9.592, 4.232, 20.281], [9.824, 4.245, 22.407], [1.662, 9.536, 19.2], [3.032, 7.862, 18.453], [7.112, 0.92, 15.752], [7.62, 7.082, 15.365], [9.544, 9.462, 14.096], [5.742, 4.373, 13.26], [5.56, 7.826, 18.448], [8.432, 0.569, 14.801], [1.447, 1.081, 15.637], [3.931, 0.275, 12.698], [4.179, 1.435, 13.936], [0.133, 9.808, 12.485], [2.906, 0.686, 18.772], [8.209, 8.498, 12.974], [8.454, 9.534, 20.542], [8.407, 2.57, 20.506], [5.815, 4.224, 18.822], [4.175, 9.44, 16.661], [4.263, 7.962, 17.178], [3.226, 0.958, 15.231], [8.947, 8.105, 15.528], [7.175, 6.001, 16.764], [3.662, 2.992, 13.341], [7.019, 6.034, 18.97], [3.924, 6.859, 15.815], [0.867, 5.863, 15.755], [6.306, 7.945, 15.113]]}, "run_times": ["melt and quench of 2 cells with the learned potential PET-MAD, 64 runs (170 atoms): 3,135 to 6,532 s each on 4 vCPUs (AMD EPYC).", "r²SCAN relaxation, 127 runs (170 atoms): 95 to 1,466 s each on 16 vCPUs (AMD EPYC, Intel Xeon).", "HSE06 single point, 4 runs (170 atoms): 606 to 835 s each on 16 vCPUs (AMD EPYC)."]}